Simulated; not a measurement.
{"formula": "SrLaMnTaO6", "space_group": "Pc", "property": "lattice thermal conductivity", "of": {"temperature_K": 300}, "method": {"name": "the phonons' Boltzmann equation with three-phonon, four-phonon and isotope scattering but none by spins, and wave-like tunnelling between branches, on forces from r²SCAN+U", "program": "The DFT code, phono3py 4.13 and FourPhonon 1.3, with our own scripts for the force constants", "known_error": "In our test of r²SCAN near 300 K on 44 crystals that are bonded in three dimensions, it lay typically 13% above single crystals' measured values and 50% above polycrystals', and one in ten was off by a factor of 2. None of those was a metal or a magnet, or held hydrogen."}, "notes": ["The crystal is taken as perfectly ordered, and any mixing of its elements on one kind of site, as in a solid solution, would usually lower the conductivity, and greatly if their masses differ widely.", "The conductivity is a mean over directions, for the perfect lattice as it is at 0 K, whether or not that survives to this temperature.", "The force constants were fitted to the forces in 70 randomly displaced supercells, with Born charges found by perturbation theory with PBEsol+U, on the crystal as relaxed in that, with a U of 3.9 eV on Mn.", "The strongest bonds set the cubic forces' share, which says little of a loosely held atom.", "The carriers' medians are weighted by the heat that each mode carries, and that of the free path needn't be the product of the other two. These medians follow whichever modes still carry the heat, so more scattering can raise them.", "Branches are counted from the lowest at each wavevector.", "The phonons' mesh has 315 wavevectors, and a listed mode's share of the heat is that of all its equivalent wavevectors together. The modes nearest Γ also stand for the longer waves that the mesh misses, so their shares, and those of the lowest frequencies, depend on the mesh.", "Tunnelling between branches is in the conductivity, and is left out of the shares of the heat and of the medians.", "The heat capacity and the diffusivity too are the vibrations' alone.", "Wavevectors q are in the reciprocal axes of the conventional cell.", "The values leave out spin–orbit coupling.", "The remaining notes are on the crystal's structure and ground state.", "In our tests on oxides of divalent Mn or Ni, the gap in r²SCAN with a U was mostly too narrow, by up to 1.8 eV.", "r²SCAN+U can choose the wrong magnetic order, or give one to a crystal that really has none."], "structure": {"cell": {"a": 5.681, "b": 5.791, "c": 9.863, "beta": 125.13}, "sites": [["Sr", "2a", 0, 0.2137, 0], ["La", "2a", 0.4795, 0.2973, 0.4973], ["Mn", "2a", 0.2414, 0.2455, 0.7498], ["Ta", "2a", 0.7424, 0.2467, 0.2502], ["O", "2a", 0.0751, 0.0564, 0.2978], ["O", "2a", 0.4303, 0.4508, 0.2131], ["O", "2a", 0.5089, 0.038, 0.7021], ["O", "2a", 0.5799, 0.2793, 0.0124], ["O", "2a", 0.8865, 0.2251, 0.4894], ["O", "2a", 0.9933, 0.48, 0.7975]], "relaxed_in": "r²SCAN+U (U = 1.7 eV on Mn)", "starting_structure": "a calculated one from the Materials Project"}, "values": {"conductivity_W_per_m_K": 3.0, "conductivity_by_axis_W_per_m_K": {"a": 3.0, "b": 2.6, "c": 3.1}, "principal_conductivities_W_per_m_K": [2.6, 3.0, 3.3], "isotopically_pure_conductivity_W_per_m_K": 3.0, "conductivity_in_100_nm_grains_W_per_m_K": 2.1, "conductivity_by_axis_within_one_100_nm_grain_W_per_m_K": {"a": 2.2, "b": 1.9, "c": 2.2}, "frequency_below_which_heat_is_carried_in_100_nm_grains_cm-1": {"50%": 61, "90%": 208}, "percent_of_heat_by_the_lowest_three_branches_in_100_nm_grains": 69, "lattice_thermal_diffusivity_mm2_per_s": 1.2, "isochoric_heat_capacity_MJ_per_m3_K": 2.56, "heat_carriers": {"median_free_path_nm": 39, "median_speed_km_per_s": 2.8, "median_lifetime_ps": 11, "percent_of_heat_capacity_that_carries_half_the_heat": 0.37}, "frequency_below_which_heat_is_carried_cm-1": {"50%": 48, "90%": 148}, "percent_of_heat_by_frequency_cm-1": {"0 to 50": 52, "50 to 100": 32, "100 to 150": 6, "150 to 200": 3, "200 to 250": 1, "250 to 300": 1, "over 300": 4}, "percent_of_heat_by_branch": {"1": 21, "2": 28, "3": 30, "4": 2, "5": 3, "6": 1, "7 to 60": 17}, "modes_that_carry_the_most_heat": [{"branch": 3, "at": "q = (1/9, 0, 0)", "equivalent_wavevectors": 2, "frequency_cm-1": 48, "speed_km_per_s": 5.8, "lifetime_ps": 25, "percent_of_heat": 5.7}, {"branch": 3, "at": "q = (1/9, 0, −1/5)", "equivalent_wavevectors": 2, "frequency_cm-1": 44, "speed_km_per_s": 5.7, "lifetime_ps": 23, "percent_of_heat": 4.8}, {"branch": 3, "at": "q = (0, 1/7, 1/5)", "equivalent_wavevectors": 4, "frequency_cm-1": 67, "speed_km_per_s": 5.1, "lifetime_ps": 11, "percent_of_heat": 3.6}, {"branch": 3, "at": "q = (0, 1/7, 0)", "equivalent_wavevectors": 2, "frequency_cm-1": 44, "speed_km_per_s": 4.9, "lifetime_ps": 18, "percent_of_heat": 3.4}, {"branch": 3, "at": "q = (0, 0, 1/5)", "equivalent_wavevectors": 2, "frequency_cm-1": 47, "speed_km_per_s": 5.5, "lifetime_ps": 15, "percent_of_heat": 3.1}, {"branch": 2, "at": "q = (0, 1/7, 0)", "equivalent_wavevectors": 2, "frequency_cm-1": 28, "speed_km_per_s": 3.3, "lifetime_ps": 36, "percent_of_heat": 3.1}, {"branch": 3, "at": "q = (1/9, 1/7, 0)", "equivalent_wavevectors": 4, "frequency_cm-1": 64, "speed_km_per_s": 4.9, "lifetime_ps": 9.9, "percent_of_heat": 3.0}, {"branch": 3, "at": "q = (1/9, 1/7, −1/5)", "equivalent_wavevectors": 4, "frequency_cm-1": 62, "speed_km_per_s": 5.1, "lifetime_ps": 9.1, "percent_of_heat": 2.9}], "heat_capacity_weighted_anharmonic_linewidth_percent_of_frequency": 3.2, "cubic_forces_at_classical_thermal_displacements_percent_of_harmonic": 15, "four_phonon_percent_of_heat_carrying_phonons_scattering": 7, "tunnelling_percent_of_conductivity": 15}, "ground_state": {"method": "r²SCAN+U", "program": "dft", "energy_above_hull_meV_per_atom": 0, "magnetic_order": "antiferromagnetic"}, "notes_on_the_results": {"notes": ["The direction of the lowest principal value lies along b.", "The forces are those of the antiferromagnetic state that was calculated, at 0 K. Its spins then have less symmetry than the crystal, so the fit averages the force constants over their domains, and misses the harmonic forces by 0.3%. Heat that the spins carry is left out, and so is their scattering of phonons. That scattering would lower the lattice's part, above all where the spins are disordered. In our test at 300 K, MnF₂, MnO and MnTe, and NiO and Fe₂O₃ with a U, came out at 0.7 to 1.4 times their measured conductivities, but Cr₂O₃ at 3.4 times.", "The conductivity would be 7% higher without four-phonon scattering, and unchanged in the relaxation-time approximation.", "Our own correction for the longest sound waves, which phono3py's mesh samples poorly, gives 17% of the conductivity.", "The grains' walls are taken to scatter every phonon. The conductivity in grains includes 0.45 W/(m K) of tunnelling, which was calculated again with the walls' scattering added to the modes' widths. The values by axis within one grain include tunnelling.", "Tunnelling isn't calculated again for the mean values without four-phonon scattering and with one isotope of each element, but is held at 0.45 W/(m K).", "By the fitted force constants, the lowest optical mode at Γ is 77 cm⁻¹, with 39% of its kinetic energy on Ta, 31% on La, 19% on Sr and 11% on O; and the lowest mode of the waves that double the cell, at q = (0, 0, 1/2), is 61 cm⁻¹, moving the atoms mostly along a, with 35% of its kinetic energy on Ta, 29% on La, 15% on Sr and 14% on O. A mode can be low because its atoms are heavy, so these shares needn't show which atom is held most loosely.", "A separate calculation of its harmonic spectrum, by frozen waves, found no imaginary mode at its own wavevectors."]}, "run_times": {"this_property": ["Drawing of randomly displaced supercells: 5 s on 4 vCPUs (Intel Xeon).", "r²SCAN+U single point, 74 runs (spin-polarised): from 24 s (120 atoms, 4 k-points) to 2.6 min (200 atoms, 4 k-points) on 16 vCPUs, summing to 1.7 h.", "PBEsol+U single point, 2 runs (40 atoms, spin-polarised): 24 s (16 k-points) and 78 s (80 k-points) on 16 vCPUs (AMD EPYC).", "PBEsol+U relaxation (40 atoms, 16 k-points, spin-polarised, 6 steps): 41 s on 16 vCPUs (AMD EPYC).", "PBEsol+U single point with band energies, 2 runs (40 atoms, 80 k-points, spin-polarised): 2.5 min (bands at 43 k-points) and 3.4 min (bands at 107 k-points) on 16 vCPUs.", "PBEsol+U DFPT permittivity and Born charges with their ground state (40 atoms, 16 k-points, further k-points of its own for the field's response, spin-polarised): 4.3 min on 16 vCPUs (AMD EPYC).", "phono3py and FourPhonon, phonon Boltzmann transport with three-phonon scattering and randomly sampled four-phonon processes, after a fit of force constants to given forces (20 atoms, 315 three-phonon q-points): 13 min on 16 vCPUs (AMD EPYC).", "Together these used 35 vCPU-hours."]}}